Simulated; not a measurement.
{"formula": "Ta3Mn", "space_group": "P4/mmm", "property": "orbital make-up of the electronic states", "method": {"name": "r²SCAN, with Löwdin's projections of the states", "program": "our DFT code", "known_error": "In our tests on 61 crystals, our DFT code and VASP agreed within 0.05 eV on a centre and 1 point on a share nine times in ten, but another choice of orbitals often changes a share by 10 to 60% of itself, and typically moves a centre by 0.1 eV, or by 0.3 for an early metal's d and 0.7 for a metal's p."}, "notes": ["Our DFT code projects the states on free atoms' orbitals, made orthogonal by Löwdin's method, and our own script averages over energy, so counts and shares are approximate.", "A shell's centre is the mean energy of the middle 80% of its filled states, over all its element's atoms, and its marks are the means around their 10% and 90% points. Its count includes its share of the bonds, so a formally empty shell has one too.", "Energies are from the Fermi level, and states are counted down to −12 eV, or −17 for Ta 5d. A shell may have gaps between its marks, so its centre is a mean and needn't be a level. Weight in a distant band can pull a mark far out, and the centre too.", "Densities of states are of both spins, and are converged to about 5%, except beside narrow peaks and in dips. Those at the Fermi level are averaged over about 0.1 eV, so beside a steep edge they take in its tail.", "The rest of the states lies in shells that aren't named, such as most elements' outer s, or in no orbital, as between the atoms. Most metals' empty p shells aren't projected on, so their neighbours' counts and shares take in part of that weight.", "These states are calculated without spin–orbit coupling, which would split Ta 5d."], "values": {"filled_shells": {"Ta 5d": {"electrons_per_atom": 4.0, "centre_eV": -2.19, "lower_mark_eV": -4.2, "upper_mark_eV": -0.5}, "Mn 3d": {"electrons_per_atom": 5.9, "centre_eV": -1.71, "lower_mark_eV": -3.4, "upper_mark_eV": -0.7}}, "states_at_the_fermi_level_per_eV_per_atom": 0.61, "mean_states_per_eV_per_atom_in_ranges_from_the_fermi_level": {"−1.5 to 0 eV": 1.25, "−0.3 to 0 eV": 0.75, "0 to 0.3 eV": 0.53, "0 to 1.5 eV": 0.73}, "shares_at_the_fermi_level_percent": {"Ta 5d": 66, "Mn 3d": 16, "the rest": 18}, "states_at_the_fermi_level_per_eV_per_atom_of_its_element": {"Ta 5d": 0.54, "Mn 3d": 0.39}}, "structure": {"cell": {"a": 3.125, "c": 6.616}, "sites": [["Ta", "1a", 0, 0, 0], ["Ta", "2h", 0.5, 0.5, 0.273], ["Mn", "1b", 0, 0, 0.5]], "relaxed_in": "r²SCAN", "starting_structure": "a calculated one from the Alexandria database"}, "ground_state": {"method": "r²SCAN", "program": "our DFT code", "energy_above_hull_meV_per_atom": 51, "magnetic_order": "none"}, "notes_on_the_results": {"notes": ["Within 1.5 eV of the Fermi level the density of states, per eV and atom and averaged over about 0.1 eV, is highest (1.60) at −0.90 eV. It stays above half of that from −2.33 to −0.23 eV, which reaches beyond those 1.5 eV. Within 1.5 eV of the Fermi level it is lowest (0.42) at +0.50 eV."]}, "run_times": {"this_property": ["Our DFT code, r²SCAN single point with density of states (4 atoms, 726 k-points, 4,410-point k-mesh for the density of states): 19 s on 4 vCPUs (AMD EPYC)."]}}